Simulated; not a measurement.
{"formula": "Cs2CeAc2S6", "space_group": "C2/m", "property": "orbital make-up of the electronic states", "method": {"name": "r²SCAN+rVV10, with Löwdin's projections of the states", "program": "our DFT code", "known_error": "In our tests on 61 crystals, our DFT code and VASP agreed within 0.05 eV on a centre and 1 point on a share nine times in ten, but another choice of orbitals often changes a share by 10 to 60% of itself, and typically moves a centre by 0.1 eV, or by 0.3 for an early metal's d and 0.7 for a metal's p."}, "notes": ["Our DFT code projects the states on free atoms' orbitals, made orthogonal by Löwdin's method, and our own script averages over energy, so counts and shares are approximate.", "A shell's centre is the mean energy of the middle 80% of its filled states, over all its element's atoms, and its marks are the means around their 10% and 90% points. Its count includes its share of the bonds, so a formally empty shell has one too.", "Energies are from the valence-band top, and states are counted down to −12 eV, or −17 for Cs 5p, Ce 5d, Ac 6d and S 3p. A shell may have gaps between its marks, so its centre is a mean and needn't be a level. Weight in a distant band can pull a mark far out, and the centre too.", "The shares of the highest filled and the lowest empty state are means over any states that are degenerate with them. Those within 0.3 eV can differ, since a flatter band nearby can outweigh that state.", "The rest of the states lies in shells that aren't named, such as most elements' outer s, or in no orbital, as between the atoms. Most metals' empty p shells aren't projected on, so their neighbours' counts and shares take in part of that weight.", "The empty d shell of Cs isn't projected on, so the other atoms' shares take in part of that weight.", "The d shells of Ce and Ac are wide enough to take in part of the neighbours' states, so their weight in the filled states can be too high.", "The f shell of Ac is empty in the free atom, so its count is mixed in from other states, and its weight in the filled states depends much on the projection.", "These states are calculated without spin–orbit coupling, which would split Ce 4f and Cs 5p.", "The remaining notes are on the crystal's structure and ground state.", "r²SCAN leaves the 4f electron of trivalent Ce at the Fermi level, which can make an insulator a metal. A partly filled 4f shell has several states in r²SCAN, and a calculation can end in one that is up to 0.1 eV per atom above the lowest.", "The gap in r²SCAN+rVV10 is typically 20 to 30% too narrow, by our tests."], "caution": "The crystal's structure or ground state is in some doubt; see the notes after the results.", "structure": {"cell": {"a": 7.529, "b": 12.894, "c": 8.492, "beta": 107.24}, "sites": [["Cs", "4g", 0, 0.1705, 0], ["Ce", "2c", 0, 0, 0.5], ["Ac", "4h", 0, 0.3346, 0.5], ["S", "4i", 0.2433, 0, 0.3157], ["S", "8j", 0.2162, 0.1567, 0.6835]], "relaxed_in": "r²SCAN+rVV10", "starting_structure": "a calculated one from the Alexandria database"}, "values": {"filled_shells": {"Cs 5p": {"electrons_per_atom": 6.0, "centre_eV": -7.44, "lower_mark_eV": -7.7, "upper_mark_eV": -7.3}, "Ce 5d": {"electrons_per_atom": 2.1, "centre_eV": null, "lower_mark_eV": null, "upper_mark_eV": -0.9}, "Ce 4f": {"electrons_per_atom": 1.0, "centre_eV": -0.43, "lower_mark_eV": -1.1, "upper_mark_eV": -0.2}, "Ac 6d": {"electrons_per_atom": 1.7, "centre_eV": null, "lower_mark_eV": null, "upper_mark_eV": -0.6}, "Ac 5f": {"electrons_per_atom": 0.5, "centre_eV": -1.97, "lower_mark_eV": -10.2, "upper_mark_eV": -0.2}, "S 3p": {"electrons_per_atom": 4.7, "centre_eV": -0.98, "lower_mark_eV": -1.9, "upper_mark_eV": -0.2}}, "shares_within_0.3_eV_of_the_valence_band_top_percent": {"S 3p": 85, "Ce 4f": 6, "Ac 5f": 4, "Ac 6d": 1, "the rest": 3}, "shares_within_0.3_eV_of_the_conduction_band_bottom_percent": {"Ce 4f": 96, "S 3p": 2, "Ac 6d": 1}, "shares_of_the_highest_filled_state_percent": {"S 3p": 92, "Ac 5f": 5, "the rest": 3}, "shares_of_the_lowest_empty_state_percent": {"Ce 4f": 99, "Ac 6d": 1}}, "ground_state": {"method": "r²SCAN+rVV10", "program": "our DFT code", "energy_above_hull_meV_per_atom": 63, "magnetic_order": "none"}, "notes_on_the_results": {"notes": ["Part of Ce 5d lies far down, among the s bands, which pull its lower mark down to −10.7 eV, and can pull its centre too, which comes out at −2.62 eV, so neither is given as a value.", "Part of Ac 6d lies far down, among the s bands, which pull its lower mark down to −10.8 eV, and can pull its centre too, which comes out at −2.92 eV, so neither is given as a value.", "The highest energy at which Cs 5p holds most of the states is −7.26 eV, and the next band begins 4.90 eV above that.", "The remaining notes are on the crystal's structure and ground state.", "Its Ce comes out tetravalent, with no moment, which is doubtful in a compound without N, O, F or Cl: in our tests Ce was trivalent in all 30 such compounds that had a gap and a measured structure, though most of their formulas ask for that. So the real crystal, if it exists, may have moments on Ce, and then a narrower gap or none, whatever the method's usual error."]}, "run_times": {"this_property": ["Our DFT code, r²SCAN+rVV10 single point with density of states (11 atoms, 48 k-points, 567-point k-mesh for the density of states): 1.8 min on 16 vCPUs (Intel Xeon)."]}}